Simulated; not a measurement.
{"material": "amorphous Ge₂₅Sb₁₄Se₅₅Te₆", "nominal_atomic_percent": {"Ge": 25.0, "Sb": 14.0, "Se": 55.0, "Te": 6.0}, "how_its_cells_were_made": "A learned potential (a NEP) cooled 6 melts of about 100 atoms (starting temperature 1200 K) at 0.7 K/ps, under 0.3 GPa, and another, PET-MAD, annealed them. VASP, in r²SCAN+rVV10 without spin, then relaxed each glass's atoms and volume at 0 K. The melts were cooled under a load, which was chosen to bring six trial glasses near their measured densities. So fast a quench leaves more disorder than a real glass has, and the composition may really crystallise or unmix.", "cell": "Number 2 of 6. One cell's values scatter about the glass's.", "atoms_in_the_cell": {"Ge": 25, "Sb": 14, "Se": 55, "Te": 6}, "structure": {"method": "A learned potential's quench, last relaxed in r²SCAN+rVV10 by our DFT code.", "cubic_cell_side_angstrom": 14.399, "positions_angstrom": {"Ge": [[13.06, 4.12, 1.35], [1.59, 13.82, 3.57], [0.54, 6.49, 6.58], [12.22, 13.57, 11.06], [11.35, 12.6, 3.82], [11.86, 3.62, 13.01], [6.55, 4.36, 11.23], [9.54, 2.28, 10.83], [1.09, 8.42, 1.31], [6.33, 10.11, 8.65], [8.18, 8.19, 11.14], [1.9, 5.45, 3.47], [11.77, 4.28, 6.23], [11.27, 7.67, 9.72], [7.84, 10.09, 0.21], [5.3, 12.44, 1.02], [3.22, 8.94, 7.31], [8.5, 14.17, 5.66], [0.67, 13.78, 9.29], [2.31, 10.57, 2.06], [14.03, 8.87, 3.51], [14.27, 8.86, 6.02], [5.58, 5.57, 2.86], [2.74, 0.92, 7.25], [11.08, 8.66, 4.97]], "Sb": [[9.31, 12.32, 9.04], [0.36, 10.05, 12.52], [0.09, 6.33, 12.31], [4.84, 9.22, 5.1], [13.17, 0.72, 2.01], [13.83, 3.02, 9.04], [11.02, 11.55, 0.26], [8.7, 2.68, 7.66], [3.7, 6.37, 10.88], [8.71, 5.82, 4.66], [4.33, 1.19, 0.26], [4.76, 14.23, 9.65], [5.88, 2.09, 4.76], [7.12, 6.64, 0.09]], "Se": [[8.85, 11.8, 13.3], [13.06, 14.04, 4.49], [6.12, 2.54, 7.26], [13.35, 9.06, 14.39], [13.15, 5.62, 7.95], [0.37, 5.76, 1.63], [1.26, 10.3, 7.27], [0.7, 4.49, 5.27], [8.77, 8.41, 5.12], [9.36, 1.97, 5.21], [12.33, 4.6, 10.9], [7.76, 8.22, 8.79], [12.36, 7.01, 3.88], [5.38, 5.08, 9.33], [0.38, 0.83, 7.14], [1.67, 4.73, 11.03], [13.82, 2.67, 13.98], [9.88, 12.25, 5.64], [5.27, 7.6, 1.72], [3.3, 2.04, 5.26], [2.4, 7.66, 4.01], [13.77, 0.98, 10.96], [1.16, 1.61, 2.41], [4.13, 14.02, 2.4], [10.36, 9.15, 11.42], [6.59, 13.95, 4.37], [7.06, 11.7, 10.26], [12.0, 2.85, 2.99], [6.89, 11.09, 2.15], [11.79, 10.26, 3.27], [3.69, 4.14, 2.59], [0.63, 12.27, 1.86], [11.79, 2.23, 7.71], [11.51, 5.45, 0.11], [3.81, 13.22, 7.43], [12.9, 12.24, 9.29], [2.62, 6.65, 7.79], [6.25, 14.01, 13.9], [9.43, 5.27, 7.16], [7.38, 4.5, 1.81], [10.03, 2.19, 13.23], [9.21, 8.36, 0.92], [3.78, 10.9, 0.12], [3.02, 1.8, 9.46], [2.12, 8.13, 12.98], [7.86, 14.2, 7.96], [10.19, 13.43, 1.94], [3.39, 11.17, 4.18], [12.8, 12.89, 13.26], [7.04, 2.06, 11.14], [4.13, 9.68, 9.41], [6.17, 5.78, 5.18], [6.39, 10.94, 6.47], [9.83, 13.99, 11.03], [12.09, 9.34, 7.02]], "Te": [[3.3, 12.64, 11.53], [6.19, 9.08, 12.71], [8.81, 5.66, 11.62], [4.85, 4.92, 13.13], [13.91, 8.32, 10.29], [2.24, 0.24, 13.04]]}}, "density": {"method": "The volume that VASP's r²SCAN+rVV10 gave after the learned potential's quench.", "known_error": "It was about 4% under the measured density in 32 chalcogenide glasses and films.", "g_per_cm3": 4.8}, "thermal_conductivity": {"method": "Calculated by the harmonic theory of Allen and Feldman, in r²SCAN+rVV10 without spin, by our plane-wave PAW DFT code. That relaxed the cell's atoms again at its volume, to 0.003 eV/Å, and found its force constants by perturbation theory, at 300 eV and Γ. They were interpolated to 4×4×4 wavevectors, with the long-ranged forces of the Born charges. A mode's diffusivity sums its couplings to the others by the heat flux, and we gave that sum's delta function a Gaussian's standard deviation of 0.37 meV, which is four spacings of the lower half of the modes. The modes have Bose–Einstein statistics, and the structure is frozen at every temperature. Anharmonicity, the long free paths of sound waves, any electrons' heat and a film's interfaces are left out.", "known_error": "It usually reads low, and it failed its check on changes. For about 35 chalcogenide glasses and films at room temperature, it gave a median of about 0.75 of the measured value, and 0.6 to 1.15 for eight in ten. Most bulk selenides read about 0.7, as did Ge₂Sb₂Te₅, the best-measured film, while one laboratory's films and two Te-rich glasses mostly read high. It followed the changes among bulk Ge–Ga–Se glasses, but among like tellurides it did worse than assuming none. Other temperatures are unchecked, and many such glasses soften or crystallise below 600 K.", "at_300_k_w_per_m_k": 0.158, "along_x_y_and_z_at_300_k_w_per_m_k": [0.179, 0.143, 0.151], "by_temperature_w_per_m_k": {"100 K": 0.142, "150 K": 0.151, "200 K": 0.155, "250 K": 0.157, "300 K": 0.158, "400 K": 0.159, "500 K": 0.159, "600 K": 0.16}}, "dielectric_response": {"method": "Perturbation theory in r²SCAN+rVV10 by our DFT code, on one shifted k-point, with the ions' part from the harmonic modes at Γ. One soft mode can dominate that part in a cell.", "known_error": "These weren't checked against measurements, and defect levels in a quenched cell's gap can inflate them. In 99 chalcogenide cells the electronic constant was a median 6% above that of a method in VASP, and the static one 9%. In this cell, the program warned that the k-points may be too few for this response.", "electronic_dielectric_constant": 9.16, "static_dielectric_constant": 22.7, "mean_born_charges_e": {"Ge": 2.45, "Sb": 2.99, "Se": -1.78, "Te": -0.91}}, "run_times": ["r²SCAN+rVV10 relaxation, perturbation theory with a field and Allen–Feldman sums in our DFT code (100 atoms): 949 s on 16 vCPUs (AMD EPYC)."]}